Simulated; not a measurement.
{"formula": "BaEuI2Br2", "space_group": "P2/c", "property": "effective masses", "method": {"name": "r²SCAN+rVV10 without spin–orbit coupling or phonons, as the bare bands' conductivity masses, averaged over each edge's carriers at 300 K", "program": "The DFT code and BoltzTraP2 26.3.1", "known_error": "We have no test on magnets or on bands as narrow as its holes', whose masses depend strongly on the functional, and whose real carriers often hop as small polarons."}, "notes": ["A carrier's mass is the harmonic mean over directions.", "The distance to the next band is the least at one k-point, among the states within 0.1 eV of the edge.", "A density-of-states mass is that of one band with both spins which would hold as many carriers.", "Spin–orbit coupling on its heavy atoms can change the masses markedly.", "The moments are held in their order, which a real crystal may have lost at 300 K. Another order, even of nearly the same energy, can halve or double a heavy mass.", "Values are capped at 50 mₑ. A heavier mass is only rough, and the interpolation's noise can make it far too light.", "r²SCAN+rVV10 puts europium's filled 4f states too high, so the holes here may be theirs where a real crystal's aren't.", "Coordinates of k are in the reciprocal axes of the conventional cell.", "The remaining notes are on the crystal's structure and ground state.", "r²SCAN can make the volume of a compound of divalent Eu 5% too small.", "r²SCAN puts europium's filled 4f states too high, so the real gap may be much wider than r²SCAN's.", "With spin–orbit coupling a gap in r²SCAN+rVV10 is usually too narrow, so it needn't be nearer the real one than the gap without.", "r²SCAN+rVV10 can choose the wrong magnetic order, or give one to a crystal that really has none."], "caution": "Some of these results are doubtful; see the notes after them.", "values": {"electron_mass_mₑ": 1.0, "electron_masses_by_direction_mₑ": {"at 15° from [101]": 0.7, "at 13° from [10−1]": 1.1, "along b": 1.6}, "electron_density_of_states_mass_mₑ": 0.53, "effective_density_of_conduction_states_at_300_K_per_cm3": 9.6e+18, "conduction_bottom_at": "Γ", "distance_to_the_next_conduction_band_of_its_spin_eV": 0.02, "distance_to_the_conduction_bottom_of_the_other_spin_eV": 0.1, "hole_mass_mₑ": "over 50", "hole_masses_by_direction_mₑ": {"at 3° from c": "over 50", "along b": "over 50", "at 3° from the normal to the bc plane": "over 50"}, "hole_density_of_states_mass_mₑ": 38, "effective_density_of_valence_states_at_300_K_per_cm3": 5.8e+21, "valence_top_at": "near k = (0.29, 0, −0.33)", "distance_to_the_next_valence_band_of_its_spin_eV": 0.0, "distance_to_the_valence_top_of_the_other_spin_eV": 2.17}, "structure": {"cell": {"a": 7.688, "b": 8.022, "c": 7.946, "beta": 97.09}, "sites": [["Ba", "2e", 0, 0.25, 0.25], ["Eu", "2f", 0.5, 0.6602, 0.25], ["I", "4g", 0.2527, 0.055, 0.5846], ["Br", "4g", 0.2481, 0.4541, 0.9914]], "relaxed_in": "r²SCAN+rVV10", "starting_structure": "a calculated one, made by putting other elements into a structure from the Materials Project or the Crystallography Open Database and relaxing it with the learned potential PET-OMat"}, "ground_state": {"method": "r²SCAN+rVV10", "program": "dft", "energy_above_hull_meV_per_atom": 94, "magnetic_order": "ferromagnetic", "kind_of_order_is_decided_in_this_method": false}, "notes_on_the_results": {"notes": ["The valence band comes within 0.02 eV of its top at Γ too.", "Holes, whose edge lies at a point near k = (0.29, 0, −0.33): 300 mₑ at 3° from c, 550 along b and 740 at 3° from the normal to the bc plane, with a harmonic mean of 460. Their band comes within 0.02 eV of that edge at Γ, where the gap counts as direct. Their density-of-states mass, that of one band with both spins which would hold as many carriers as all their valleys do, is 37.5 mₑ. At the edge's own wavevector, the next band of its spin lies 0.01 eV lower. Among the states within 0.1 eV of the edge, that vertical distance falls to zero. The other spin's edge lies about 2.17 eV lower.", "The gap of these bands, 1.62 eV, is well under HSE06's, 3.68, so their edges may be other states than the real ones, or have other shapes.", "The remaining notes are on the crystal's structure and ground state.", "The magnetic order is undecided, since the lowest states are too close to rank with confidence.", "The gap depends on the order: in r²SCAN+rVV10 and on the same k-points, another state, with opposed spins and no net moment, has a gap that is 0.05 eV wider."]}, "run_times": {"this_property": ["r²SCAN+rVV10 single point with band energies, 6 runs (12 atoms, 96 k-points, spin-polarised): from 30 s (bands at 1 k-point) to 8.7 min (bands at 320 k-points) on 16 vCPUs (Intel Xeon), summing to 16 min.", "BoltzTraP2, band interpolation and Boltzmann transport (12 atoms, 20 bands, 404 irreducible k-points): 8 s on 4 vCPUs (AMD EPYC).", "Together these used 4.3 vCPU-hours."]}}